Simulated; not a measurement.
{"formula": "FeMoO4", "space_group": "P2/c", "property": "vacancy", "of": {"defect": "Mo vacancy", "charge": 0}, "method": {"name": "r²SCAN+U (U = 2.5 eV on Fe and 2.7 eV on Mo) supercell, relaxed in a fixed cell", "program": "dft", "known_error": ""}, "notes": ["Only the neutral defect was calculated, though in a crystal with a gap a charged one may cost less.", "The remaining notes are on the crystal's structure and ground state.", "In our tests on oxides, the gap in r²SCAN with a U missed measured ones by 0.5 eV on average, and was about as often too wide as too narrow.", "r²SCAN+U can choose the wrong magnetic order, or give one to a crystal that really has none."], "structure": {"cell": {"a": 4.75, "b": 5.691, "c": 4.95, "beta": 90.4}, "sites": [["Fe", "2e", 0, 0.177, 0.25], ["Mo", "2f", 0.5, 0.6863, 0.25], ["O", "4g", 0.2452, 0.1237, 0.8952], ["O", "4g", 0.2871, 0.3909, 0.437]], "relaxed_in": "r²SCAN+U (U = 2.5 eV on Fe and 2.7 eV on Mo)", "starting_structure": "a calculated one from the Materials Cloud three-dimensional crystals database, as copied in the data set Massive Atomic Diversity"}, "values": {"formation_energy_with_its_atom_put_in_its_element_eV": null, "element_as": null, "change_of_net_moment_muB": null}, "ground_state": {"method": "r²SCAN+U", "program": "dft", "energy_above_hull_meV_per_atom": 10, "magnetic_order": "antiferromagnetic"}, "notes_on_the_results": {"notes": ["Its energy isn't settled. It changes how the orbitals are filled over 5.1 Å away, so the supercell has left the crystal's state. In a supercell of 96 atoms that repeats every 11.1 Å, the calculation gave 7.15 eV for the vacancy, against Mo's fitted energy. The vacancy is set against the supercell relaxed without it, which lies 0.10 eV under the undistorted crystal. A lone vacancy's energy in this crystal may be very different, so nothing here counts as a value. A learned potential (PET-OMat) gave DFT its first guess. Five further starting structures for DFT had a new bond or two between the vacancy's anions, or one anion moved into the empty site. Those gave no clearly lower form."]}, "run_times": {"this_property": ["The learned potential PET-OMat, relaxations of a supercell with a vacancy (95 atoms, 1 defect position): 67 s on 16 vCPUs (Intel Xeon).", "r²SCAN+U relaxation in a fixed cell, 18 runs (9 k-points, spin-polarised): from 7.3 min (96 atoms, 8 steps) to 37 min (95 atoms, 39 steps) on 16 vCPUs (AMD EPYC), summing to 6.4 h.", "r²SCAN+U single point (24 atoms, 36 k-points, spin-polarised): 21 s on 4 vCPUs (AMD EPYC).", "r²SCAN+U single point, 3 runs (spin-polarised): from 15 s (24 atoms, 64 k-points) to 6.5 min (96 atoms, 16 k-points) on 16 vCPUs (AMD EPYC), summing to 9.9 min.", "r²SCAN+U relaxation in a fixed cell, with its SCF unconverged, 3 runs (95 atoms, 9 k-points, spin-polarised): 18 to 23 min each on 16 vCPUs (AMD EPYC), summing to 60 min.", "Together these used 122 vCPU-hours.", "Its runs, timed or not, include those on the perfect crystal, but not any shared ones behind its element's energy."]}}